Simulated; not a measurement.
{"material": "amorphous WO₃", "nominal_atomic_percent": {"O": 75.0, "W": 25.0}, "how_its_cells_were_made": "The learned potential PET-MAD-S 1.6 cooled 6 melts of about 100 atoms (starting temperature 3800 to 4300 K) at 83 to 94 K/ps, with its pressure corrected to DFT's, to 45% of their starting temperature, and then to 300 K in a few ps. VASP, in r²SCAN+rVV10 without spin, then relaxed each glass's atoms and volume at 0 K. Springs kept the hot anions from pairing. So fast a quench leaves more disorder than a real glass has, and the composition may really crystallise or unmix.", "cell": "Number 2 of 6. One cell's values scatter about the glass's.", "atoms_in_the_cell": {"O": 75, "W": 25}, "structure": {"method": "A learned potential's quench, last relaxed in r²SCAN+rVV10 by our DFT code.", "cubic_cell_side_angstrom": 12.766, "positions_angstrom": {"O": [[11.96, 9.78, 3.61], [2.65, 3.13, 1.56], [3.11, 3.98, 11.82], [3.45, 1.75, 10.31], [0.25, 4.55, 4.7], [5.74, 8.65, 1.45], [2.32, 5.41, 9.99], [12.16, 0.6, 4.96], [4.94, 9.52, 9.56], [11.55, 8.39, 9.08], [0.95, 2.32, 9.23], [8.99, 8.42, 9.52], [0.31, 9.04, 11.46], [10.38, 9.79, 11.37], [2.83, 0.57, 2.55], [2.59, 8.2, 1.04], [10.66, 5.85, 9.01], [11.2, 2.71, 3.44], [8.42, 6.62, 7.62], [0.31, 0.56, 1.41], [1.59, 7.27, 3.85], [7.8, 10.69, 10.56], [4.25, 6.2, 8.18], [3.13, 10.75, 1.98], [4.9, 2.37, 2.86], [0.58, 10.66, 0.97], [10.08, 12.05, 9.94], [0.4, 9.46, 7.0], [0.43, 3.99, 10.91], [12.49, 6.46, 10.78], [1.31, 2.39, 6.7], [2.99, 3.48, 8.58], [4.15, 9.86, 12.33], [6.82, 7.57, 4.13], [10.97, 10.98, 5.76], [8.97, 6.28, 5.01], [3.76, 1.1, 7.58], [12.29, 10.9, 9.16], [10.57, 4.65, 11.68], [11.58, 1.35, 10.97], [2.75, 6.14, 5.55], [11.05, 9.35, 1.12], [1.2, 7.65, 9.03], [10.38, 8.12, 6.8], [0.85, 11.71, 3.51], [2.14, 10.0, 9.28], [2.43, 9.54, 5.34], [11.86, 0.89, 8.32], [8.27, 11.46, 5.71], [11.98, 11.68, 11.76], [3.61, 11.78, 10.55], [2.43, 12.45, 0.06], [3.4, 1.92, 5.04], [8.69, 8.62, 2.11], [6.83, 10.3, 3.47], [1.32, 5.23, 2.15], [11.06, 7.22, 3.06], [6.26, 5.81, 6.14], [2.87, 8.13, 10.94], [1.15, 2.28, 3.72], [1.04, 12.6, 10.16], [9.58, 9.29, 4.42], [4.21, 4.04, 6.43], [11.59, 2.9, 6.31], [10.65, 12.04, 3.13], [4.01, 8.56, 3.27], [11.14, 3.32, 9.22], [7.84, 8.81, 6.24], [4.51, 7.72, 5.88], [1.55, 1.95, 11.71], [9.36, 10.43, 7.98], [0.24, 4.59, 8.01], [1.72, 6.11, 12.44], [4.04, 5.56, 1.18], [2.98, 4.22, 3.88]], "W": [[3.13, 2.46, 6.8], [2.63, 4.8, 0.65], [2.23, 3.27, 10.23], [12.45, 2.95, 7.95], [10.55, 8.82, 2.88], [2.38, 0.43, 11.18], [3.86, 9.29, 1.32], [3.08, 8.11, 4.73], [11.83, 11.63, 4.26], [7.75, 6.96, 5.96], [1.61, 5.37, 3.92], [9.24, 10.15, 6.15], [11.63, 4.8, 10.39], [7.0, 8.75, 2.8], [0.4, 9.4, 8.69], [4.44, 5.87, 6.54], [12.38, 2.43, 4.61], [11.82, 0.05, 9.91], [12.06, 10.07, 12.45], [10.09, 7.48, 8.41], [1.46, 12.15, 1.81], [9.33, 10.33, 9.96], [3.24, 2.26, 3.14], [3.59, 9.92, 10.48], [1.56, 6.85, 10.65]]}}, "density": {"method": "The volume that VASP's r²SCAN+rVV10 gave after the learned potential's quench.", "known_error": "It was 4% from the measured density (root mean square) in 45 oxide glasses and dense films.", "caution": "Some of these results are doubtful; see the notes after them.", "g_per_cm3": 4.63, "notes_on_the_results": {"caution": ["In this cell, 20% of the volume lies over 2.2 Å from any atom, where silica's cells have under 10%. Such holes can put the density, the conductivity and the dielectric constants far under a dense film's."]}}, "thermal_conductivity": {"method": "Calculated by the harmonic theory of Allen and Feldman, in r²SCAN+rVV10 without spin, by our plane-wave PAW DFT code. That relaxed the cell's atoms again at its volume, to 0.003 eV/Å, and found its force constants by perturbation theory, at 500 eV and Γ. They were interpolated to 4×4×4 wavevectors, with the long-ranged forces of the Born charges. A mode's diffusivity sums its couplings to the others by the heat flux, and we gave that sum's delta function a Gaussian's standard deviation of 1.1 meV, which is four spacings of the lower half of the modes. The modes have Bose–Einstein statistics, and the structure is frozen at every temperature. Anharmonicity, the long free paths of sound waves, any electrons' heat and a film's interfaces are left out.", "known_error": "It usually reads low, and it failed its check on films. For about 55 bulk oxide glasses at room temperature, it gave a median 0.8 of the measured value, and 0.65 to 1.1 for eight in ten. About a quarter of those were measured as diffusivities, which we multiplied by our own heat capacities. For 19 oxide and nitride films the median was 0.8 too, but that range was 0.5 to 1.6, and it predicted the changes between one laboratory's films no better than assuming none. In–Zn and In–Ga–Zn oxides read 0.45 to 0.75, and no oxide of Hf or Zr could be checked. Other temperatures are nearly unchecked, and the cold values can be much lower still, as Si₃N₄'s was at 100 K.", "cautions": ["Some of these results are doubtful; see the notes after them."], "at_300_k_w_per_m_k": 0.33, "along_x_y_and_z_at_300_k_w_per_m_k": [0.214, 0.36, 0.416], "by_temperature_w_per_m_k": {"100 K": 0.177, "150 K": 0.232, "200 K": 0.273, "250 K": 0.305, "300 K": 0.33, "400 K": 0.365, "500 K": 0.387, "600 K": 0.401}, "notes_on_the_results": {"cautions": ["In this cell, some interpolated modes away from Γ are imaginary, and are left out."]}}, "dielectric_response": {"method": "Perturbation theory in r²SCAN+rVV10 by our DFT code, on a shifted 2×2×2 mesh, with the ions' part from the harmonic modes at Γ. One soft mode can dominate that part in a cell.", "known_error": "These weren't themselves checked against measurements. In 356 oxide cells both constants were a median 2% above those of a method in VASP, whose static constant erred by about 25% against measured oxides. That one was 1.6 to 1.8 times too high for five of nine films with much La or Zr, and only 0.4 to 0.6 of the four highest measured constants, those of Nb₂O₅, SrTa₂O₆, LaLuO₃ and a bismuth borate.", "electronic_dielectric_constant": 2.98, "static_dielectric_constant": 13.3, "mean_born_charges_e": {"O": -1.84, "W": 5.53}}, "run_times": ["r²SCAN+rVV10 relaxation, perturbation theory with a field and Allen–Feldman sums in our DFT code (100 atoms): 1,962 s on 16 vCPUs (AMD EPYC)."]}